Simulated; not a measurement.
{"formula": "CaEuAsCl", "space_group": "R3m", "property": "relaxed structure and formation energy", "method": {"name": "r²SCAN+rVV10", "program": "dft"}, "notes": ["A learned potential took the relaxation's first steps, and DFT finished it. No distortion of lower symmetry was looked for, except any that an order of spins or orbitals brings, so the crystal may be unstable against one.", "The hull is built from a list of measured and predicted phases of these elements, in the same method. Most of those were relaxed by a learned potential and then loosely by DFT, which in a few left the potential's cell as it was.", "Our list of phases has no other structure of this formula, so none was compared.", "r²SCAN can make the volume of a compound of divalent Eu 5% too small."], "caution": "Some of these results are doubtful; see the notes after them.", "values": {"formation_energy_eV_per_atom": -1.954, "energy_above_hull_meV_per_atom": 30, "cohesive_energy_eV_per_atom": 4.2, "band_gap_eV": 0.0, "states_at_fermi_level_per_eV_per_atom": 0.16, "unenhanced_sommerfeld_coefficient_mJ_per_K2_per_mol_of_atoms": 0.38, "density_g_per_cm3": 4.64, "volume_Å3_per_atom": 27.05, "magnetic_order": "ferromagnetic", "kind_of_order_is_decided_in_this_method": false, "net_moment_μB_per_formula_unit": 7.0, "dimensions_of_bonding": 3, "is_polar": true, "nearest_neighbours_Å": {"Ca–As": 2.88, "Eu–As": 2.96, "Ca–Cl": 3.07}, "neighbours": {"Ca": "3 As at 2.88 Å and 3 Cl at 3.07 Å [CaAs₃Cl₃ octahedron, angles 87 to 96°]", "Eu": "3 As at 2.96 Å and 3 Cl at 3.11 Å [EuAs₃Cl₃ octahedron]", "As": "3 Ca at 2.88 Å and 3 Eu at 2.96 Å", "Cl": "3 Ca at 3.07 Å and 3 Eu at 3.11 Å"}, "shortest_distances_of_other_pairs_Å": {"Ca–Eu": 3.96}, "lowest_mixture_of_other_formulas": [{"formula": "Ca2AsCl", "space_group": "I4_1/amd", "share_of_atoms": 0.5, "formation_energy_eV_per_atom": -1.984, "structure_is_from": "our own calculations"}, {"formula": "Eu2AsCl", "space_group": "C2/c", "share_of_atoms": 0.5, "formation_energy_eV_per_atom": -1.983, "structure_is_by_analogy": true}], "energy_above_that_mixture_meV_per_atom": 30}, "structure": {"cell": {"a": 4.297, "c": 20.296}, "sites": [["Ca", "3a", 0, 0, 0], ["Eu", "3a", 0, 0, 0.4852], ["As", "3a", 0, 0, 0.7392], ["Cl", "3a", 0, 0, 0.2438]], "relaxed_in": "r²SCAN+rVV10", "before_relaxation": {"source": "a calculated one from the Open Quantum Materials Database", "space_group": "R3m", "cell": {"a": 4.332, "c": 20.532}, "sites": [["Ca", "3a", 0, 0, 0], ["Eu", "3a", 0, 0, 0.4828], ["As", "3a", 0, 0, 0.7376], ["Cl", "3a", 0, 0, 0.2402]]}}, "notes_on_the_results": {"notes": ["The states at the Fermi level are averaged over about 0.1 eV. Its bands overlap so little that this average may be what gives it most of them, so they and the Sommerfeld coefficient are only rough.", "Through its 3 As and 3 Cl, Ca shares edges with 6 Ca and 6 Eu, and corners with 6 Eu. Through its 3 As and 3 Cl, Eu shares edges with 6 Ca and 6 Eu, and corners with 6 Ca.", "The formation energy is relative to fcc Ca, distorted bcc Eu (antiferromagnetic in r²SCAN+rVV10), grey As and Cl₂ molecules.", "The magnetic order is undecided, since the lowest states are too close to rank with confidence.", "It has no gap, as the valence and conduction bands overlap, by at least 0.05 eV. r²SCAN puts europium's filled 4f states too high, which often closes a gap, and then makes its magnetic order unreliable. In that functional the crystal's electrons nearly fill whole bands, so the real one may well be a semiconductor.", "r²SCAN+rVV10 can choose the wrong magnetic order in a metal."], "on_the_method": {"known_error": "On compounds with a large volume per atom in our tests, it missed measured formation enthalpies by 0.06 eV per atom and volumes by 1.7% on average. Its competing phases and elements may have used any of our builds. Put on one zero, their energies agreed within 0.13 meV per atom in nine of ten, but about one magnetic run in fifty ended in another state."}}, "run_times": {"relaxation_and_ground_state": ["The learned potential PET-OMat, first guess at the structure, which DFT may not use (4 atoms): 11 s on 4 vCPUs (AMD EPYC).", "r²SCAN+rVV10 single point, 4 runs (spin-polarised): from 12 s (4 atoms, 108 k-points) to 24 s (8 atoms, 256 k-points, light settings) on 4 vCPUs (Intel Xeon), summing to 77 s.", "r²SCAN+rVV10 single point, 5 runs (spin-polarised): from 18 s (8 atoms, 250 k-points, light settings) to 41 s (16 atoms, 128 k-points, light settings) on 16 vCPUs (Intel Xeon), summing to 2.4 min.", "r²SCAN+rVV10 relaxation, 2 runs (4 atoms, spin-polarised): 10 s (392 k-points, 6 steps) and 50 s (2,048 k-points, 2 steps) on 16 vCPUs (Intel Xeon).", "r²SCAN+rVV10 single point with band energies, 3 runs (4 atoms, 2,048 k-points, spin-polarised): from 12 s (bands at 213 k-points) to 39 s (bands at 663 k-points) on 16 vCPUs, summing to 81 s.", "Together these used 82 vCPU-minutes."]}}